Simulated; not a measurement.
{"formula": "Sc8MgAg2", "space_group": "C2/m", "property": "Bader charges", "method": {"name": "r²SCAN, with Bader's analysis of the density", "program": "our DFT code", "known_error": "In our tests on over 100 crystals, our DFT code's and VASP's mean charges of an element differed by 0.01 e in the median, and by about 0.3 e at most, in perchlorates, where our DFT code's match a calculation with all the electrons."}, "notes": ["A Bader charge is not an oxidation state: in a salt it's usually smaller, and in an alloy it also counts how the atoms share the space.", "Our own script averages the atoms' charges, and gives any maximum of the density on a bond between two like atoms of a non-metal or metalloid to those atoms.", "Electrons between the atoms, as in an electride, count as an atom's unless the density has a maximum there."], "caution": "Some of these results are doubtful; see the notes after them.", "structure": {"cell": {"a": 15.069, "b": 4.897, "c": 7.761, "beta": 118.44}, "sites": [["Sc", "4i", 0.0994, 0, 0.4668], ["Sc", "4i", 0.1862, 0, 0.9545], ["Sc", "4i", 0.3487, 0, 0.789], ["Sc", "4i", 0.4399, 0, 0.2716], ["Mg", "2a", 0, 0, 0], ["Ag", "4i", 0.2802, 0, 0.3686]], "relaxed_in": "r²SCAN", "starting_structure": "a calculated one from the Alexandria database"}, "values": {"mean_charges_e": {"Sc": null, "Mg": -0.77, "Ag": -2.38}, "mean_basin_volumes_Å3": {"Sc": 17.9, "Mg": 28.2, "Ag": 35.4}, "electrons_outside_the_atoms_per_formula_unit": null}, "ground_state": {"method": "r²SCAN", "program": "our DFT code", "energy_above_hull_meV_per_atom": 65, "magnetic_order": "ferromagnetic", "kind_of_order_is_decided_in_this_method": false}, "notes_on_the_results": {"notes": ["The density has maxima away from the nuclei, whose 1.25 electrons per formula unit belong to no atom.", "Some are so faint that a small change of the density could remove them. Sc has +0.85 e with them and about +0.69 without, so its charge is not settled.", "The basins leave out 4% of the cell, where the density is under 0.001 electrons per bohr³ or belongs to no atom.", "The remaining notes are on the crystal's structure and ground state.", "The magnetic order is undecided, since the lowest states are too close to rank with confidence. DFT often gives a metal weak moments that the real one lacks, so this one's may not be real."]}, "run_times": {"this_property": ["Our DFT code, r²SCAN single point with Bader charges (11 atoms, 420 k-points, spin-polarised): 75 s on 16 vCPUs (AMD EPYC)."]}}